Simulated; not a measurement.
{"formula": "LaRu2", "space_group": "Fd-3m", "property": "relaxed structure and ground state", "method": {"name": "LDA", "program": "dft", "in_general": "The crystal is relaxed with density functional theory in a plane-wave PAW code, using LDA, the local density approximation, with spin. DFT starts from a learned potential's guess (PET-MAD or PET-OMat) where that lies near the starting structure, and from the starting structure too where the guess goes far. A few collinear magnetic orders are tried wherever a moment survives, and the relaxation keeps the starting symmetry unless such an order lowers it. All this is at 0 K, for perfectly ordered crystals, without zero-point energy, spin–orbit coupling, a Hubbard U or long-range dispersion forces.", "caveats": ["Its PAW files were made for PBE, and in tests two programs' LDA formation energies typically differed by 0.01 eV per atom, and by 0.02 in oxides."]}, "structure": {"origin_choice": 2, "cell": {"a": 7.543}, "sites": [["La", "8a", 0.125, 0.125, 0.125], ["Ru", "16d", 0.5, 0.5, 0.5]], "relaxed_in": "LDA", "starting_structure": "a measured one from the Crystallography Open Database", "before_relaxation": {"space_group": "Fd-3m", "origin_choice": 2, "cell": {"a": 7.71}, "sites": [["La", "8a", 0.125, 0.125, 0.125], ["Ru", "16d", 0.5, 0.5, 0.5]]}}, "values": {"volume_Å3_per_atom": 17.88, "density_g_per_cm3": 10.56, "formation_energy_eV_per_atom": -0.059, "band_gap_eV": 0.0, "magnetic_order": "none"}, "measured": ["Measured at an unlisted temperature: a = 7.710 Å (Dewees et al., Journal of the Less-Common Metals 86, L9, 1982; COD 1523459). The relaxed volume is 6.4% smaller."], "notes_on_the_results": {"notes": ["Relaxed LaRu₂: space group Fd-3m, 6 atoms in the primitive cell, 17.88 Å³ per atom, 10.56 g/cm³", "Neighbours: La has 12 Ru at 3.13 Å and 4 La at 3.27 Å. Ru has 6 Ru at 2.67 Å and 6 La at 3.13 Å [icosahedron].", "Formation energy: −0.059 eV per atom, from double hcp La (space group P6_3/mmc) and hcp Ru (space group P6_3/mmc).", "Magnetism: no moments. No lower state came from starting with parallel or opposed spins.", "Band gap (LDA): none, so it is a metal. The density of states at the Fermi level, averaged over about 0.1 eV, is 1.25 per eV per atom."]}, "run_times": {"this_calculation": ["LDA single point, 17 runs: from 3 s (6 atoms, 7×7×7 k-mesh, spin-polarised, light settings) to 12 s (12 atoms, 256 k-points, spin-polarised, light settings) on 4 vCPUs, summing to 1.8 min.", "LDA relaxation (6 atoms, 7×7×7 k-mesh, 4 steps): 4 s on 4 vCPUs (AMD EPYC).", "LDA single point with band energies (6 atoms, 432 k-points, bands at 72 k-points): 4 s on 4 vCPUs (AMD EPYC).", "Together these used 7.7 vCPU-minutes."]}}